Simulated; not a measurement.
{"formula": "Hg2VO3(PO4)", "space_group": "Cm", "property": "refractive index and optical absorption", "method": {"name": "r²SCAN by independent particles, moved to HSE06's gap, without excitons, local fields, phonons or spin–orbit coupling", "program": "dft", "known_error": "In our tests on 54 crystals with direct gaps over 1.2 eV, it missed the refractive index measured below the gap by 3% on average, while Abbe numbers were about a quarter too high, and absorption near the edge was often only half the measured."}, "notes": ["If p, d or f levels of Hg form a band edge, spin–orbit coupling mixes them, which can brighten a weak or forbidden transition, though not one that parity forbids.", "The onsets share the error of HSE06's gap. In our tests on 25 oxides of early transition metals to which it gave 2 to 4 eV, HSE06 missed the measured gap, mostly an edge of absorption, by 0.4 eV on average, and was usually too wide.", "Coordinates of k are in the reciprocal axes of the conventional cell.", "The remaining notes are on the crystal's structure and ground state.", "In our tests on thirteen oxides of pentavalent V, the gap in r²SCAN was from 13% narrower than the measured one to 30% wider, and more often wider."], "caution": "Some of these results are doubtful; see the notes after them.", "structure": {"cell": {"a": 7.193, "b": 9.083, "c": 4.808, "beta": 103.36}, "sites": [["Hg", "4b", 0, 0.1968, 0], ["V", "2a", 0.3021, 0, 0.5783], ["P", "2a", 0.7286, 0, 0.4043], ["O", "2a", 0.1397, 0, 0.2608], ["O", "2a", 0.5347, 0, 0.5029], ["O", "2a", 0.8912, 0, 0.6736], ["O", "4b", 0.2338, 0.3597, 0.2282], ["O", "4b", 0.2761, 0.152, 0.7671]], "relaxed_in": "r²SCAN", "starting_structure": "a calculated one from the Open Quantum Materials Database"}, "values": {"refractive_index_at_long_wavelengths": 2.04, "electronic_permittivity": 4.16, "refractive_index_at_589_nm": 2.11, "refractive_index_at_589_nm_by_polarisation": {"at 27° from a": 2.02, "along b": 2.15, "at 40° from c": 2.16}, "birefringence_at_long_wavelengths": 0.12, "birefringence_at_589_nm": 0.141, "abbe_number": 18, "onset_of_direct_absorption_at_1_per_μm_eV": 3.9, "onset_above_band_gap_eV": 0.52, "onset_of_direct_absorption_at_10_per_μm_eV": 3.94, "direct_absorption_at_589_nm_per_μm": 0, "efficiency_of_an_ideal_solar_cell_0.5_μm_thick_by_direct_absorption_percent": 0.1}, "ground_state": {"method": "r²SCAN", "program": "dft", "energy_above_hull_meV_per_atom": 13, "magnetic_order": "none"}, "notes_on_the_results": {"notes": ["Every transition is moved up by 1.11 eV, which makes the least direct gap 3.90 eV, as in HSE06. The band gap in HSE06 is 3.38 eV, and without phonons nothing is absorbed between the two.", "The transition across r²SCAN's least direct gap, at a point near k = (0, 0.12, 0.5), is weak: its Kane energy 2|p|²/m is 0.36 eV, as a mean over polarisations. No transition at that point up to 3.0 eV higher has a mean Kane energy of 1 eV. But absorption is strong just above that gap, so the transition across the least direct gap doesn't describe the edge.", "The polarisations' onsets lie close together: their spread, from where one reaches 1 per μm to where all do, is 0.01 eV.", "Up to 11 eV, the mean ε₂, smoothed by 0.1 eV, has peaks of 3.6 at 5.5 eV and 4.6 at 7.1 eV.", "Spin–orbit coupling, which is left out, narrows the least direct gap by 0.07 eV, and may move the onsets by as much."]}, "run_times": {"this_property": ["HSE06 single point with band energies (11 atoms, 75 k-points, bands at 8 k-points): 29 s on 16 vCPUs (Intel Xeon).", "r²SCAN single point with independent-particle optics (11 atoms, 120 k-points, 60-point k-mesh for the optics, 89 bands, k·p interpolation between the k-points): 55 s on 4 vCPUs (Intel Xeon).", "r²SCAN single point with independent-particle optics (11 atoms, 120 k-points, 1 k-point for the optics, 23 empty bands): 35 s on 4 vCPUs (Intel Xeon).", "Together these used 14 vCPU-minutes."]}}